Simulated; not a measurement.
{"formula": "Ba4Pd2Au", "space_group": "I-42d", "property": "orbital make-up of the electronic states", "method": {"name": "r²SCAN, with Löwdin's projections of the states", "program": "our DFT code", "known_error": "In our tests on 61 crystals, our DFT code and VASP agreed within 0.05 eV on a centre and 1 point on a share nine times in ten, but another choice of orbitals often changes a share by 10 to 60% of itself, and typically moves a centre by 0.1 eV, or by 0.3 for an early metal's d and 0.7 for a metal's p."}, "notes": ["Our DFT code projects the states on free atoms' orbitals, made orthogonal by Löwdin's method, and our own script averages over energy, so counts and shares are approximate.", "A shell's centre is the mean energy of the middle 80% of its filled states, over all its element's atoms, and its marks are the means around their 10% and 90% points. Its count includes its share of the bonds, so a formally empty shell has one too.", "Energies are from the Fermi level, and states are counted down to −12 eV, or −17 for Ba 5p. A shell may have gaps between its marks, so its centre is a mean and needn't be a level. Weight in a distant band can pull a mark far out, and the centre too.", "Densities of states are of both spins, and are converged to about 5%, except beside narrow peaks and in dips. Those at the Fermi level are averaged over about 0.1 eV, so beside a steep edge they take in its tail.", "The rest of the states lies in shells that aren't named, such as most elements' outer s, or in no orbital, as between the atoms. Most metals' empty p shells aren't projected on, so their neighbours' counts and shares take in part of that weight.", "The empty d shell of Ba is projected on for the shares, and not for the counts.", "The d shell of Ba is wide enough to take in part of the neighbours' states, so its weight at the Fermi level can be too high.", "These states are calculated without spin–orbit coupling, which would split Au 5d and Ba 5p."], "values": {"filled_shells": {"Ba 5p": {"electrons_per_atom": 6.0, "centre_eV": -14.18, "lower_mark_eV": -14.5, "upper_mark_eV": -13.9}, "Pd 4d": {"electrons_per_atom": 9.7, "centre_eV": -2.64, "lower_mark_eV": -2.9, "upper_mark_eV": -2.5}, "Au 5d": {"electrons_per_atom": 9.8, "centre_eV": -4.7, "lower_mark_eV": -4.8, "upper_mark_eV": -4.6}}, "states_at_the_fermi_level_per_eV_per_atom": 0.61, "mean_states_per_eV_per_atom_in_ranges_from_the_fermi_level": {"−1.5 to 0 eV": 0.3, "−0.3 to 0 eV": 0.56, "0 to 0.3 eV": 0.51, "0 to 1.5 eV": 0.98}, "shares_at_the_fermi_level_percent": {"Ba 5d": 66, "Pd 4d": 3, "Au 5d": 1, "the rest": 29}, "states_at_the_fermi_level_per_eV_per_atom_of_its_element": {"Ba 5d": 0.7, "Pd 4d": 0.074, "Au 5d": 0.026}}, "structure": {"cell": {"a": 9.938, "c": 9.821}, "sites": [["Ba", "16e", 0.0645, 0.184, 0.3172], ["Pd", "8d", 0.3706, 0.25, 0.125], ["Au", "4a", 0, 0, 0]], "relaxed_in": "r²SCAN", "starting_structure": "a calculated one from the Alexandria database"}, "ground_state": {"method": "r²SCAN", "program": "our DFT code", "energy_above_hull_meV_per_atom": 13, "magnetic_order": "none"}, "notes_on_the_results": {"notes": ["Within 1.5 eV of the Fermi level the density of states, per eV and atom and averaged over about 0.1 eV, is highest (1.45) at +0.95 eV. Unaveraged, it is under 0.002, as in a gap or a very light band, from about −1.32 to −0.77 eV."]}, "run_times": {"this_property": ["Our DFT code, r²SCAN single point with density of states, 2 runs (14 atoms, 5×5×5 k-mesh, 10×10×10 k-mesh for the density of states): 85 s to 1.7 min each on 16 vCPUs (AMD EPYC).", "Of these, the runs added for the analysis of the shells (methods run: r²SCAN) used 28 vCPU-minutes.", "Of these, the runs added for the analysis of the Fermi level (methods run: r²SCAN) used 23 vCPU-minutes.", "A calculation may also rest on runs that weren't added for it."]}}